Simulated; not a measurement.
{"formula": "Rb6PbCl8", "space_group": "R-3", "property": "electric field gradients and quadrupole couplings", "method": {"name": "r²SCAN+rVV10", "program": "dft", "known_error": "In our tests on 74 crystals, 83 quadrupole couplings of various elements lay typically 10% from the measured ones, and within 25% four times in five, though small ones can be far off."}, "notes": ["The gradients are for atoms at rest. Vzz is the tensor's principal value of largest size. A coupling is the size of eQVzz/h, for the isotope's tabulated quadrupole moment Q (Stone, IAEA, INDC(NDS)-0833, 2021). A site's number counts its element's sites in the structure's order.", "Spin–orbit coupling is left out, which can move the gradients at and beside Pb. In our tests it moved some heavy elements' by next to nothing, and Bi's in Bi₂Se₃ by over half.", "We haven't compared a gradient at Pb with measurement, so the known error doesn't cover it.", "The remaining notes are on the crystal's structure and ground state.", "Without spin–orbit coupling, the gap in r²SCAN+rVV10 of a halide of Tl or Pb is typically about 10% too narrow.", "With spin–orbit coupling a gap in r²SCAN+rVV10 is usually too narrow, so it needn't be nearer the real one than the gap without."], "caution": "Some of these results are doubtful; see the notes after them.", "values": {"sites": {"Rb": {"Vzz_1e21_V_per_m2": 1.71, "asymmetry": 0.94, "isotope": "87Rb", "quadrupole_coupling_size_MHz": 5.53, "highest_NQR_line_MHz": 3.15}, "Pb": {"Vzz_1e21_V_per_m2": 1.88, "asymmetry": 0.0}, "Cl1": {"Vzz_1e21_V_per_m2": 0.7, "asymmetry": 0.0, "Vzz_axis": "along c", "isotope": "35Cl", "quadrupole_coupling_size_MHz": 1.39, "highest_NQR_line_MHz": 0.694}, "Cl2": {"Vzz_1e21_V_per_m2": 5.0, "asymmetry": 0.2, "Vzz_axis": "towards a neighbouring Pb", "isotope": "35Cl", "quadrupole_coupling_size_MHz": 9.88, "highest_NQR_line_MHz": 4.98}}}, "structure": {"cell": {"a": 9.51, "c": 19.15}, "sites": [["Rb", "18f", 0.0156, 0.4044, 0.9199], ["Pb", "3a", 0, 0, 0], ["Cl", "6c", 0, 0, 0.3414], ["Cl", "18f", 0.0085, 0.2549, 0.0853]], "relaxed_in": "r²SCAN+rVV10", "starting_structure": "a calculated one from the Alexandria database"}, "ground_state": {"method": "r²SCAN+rVV10", "program": "dft", "energy_above_hull_meV_per_atom": 27, "magnetic_order": "none"}, "notes_on_the_results": {"notes": ["By Löwdin's projections, Cl1's p orbital along the axis of Vzz holds 1.94 electrons, and the two across it 1.94 each on average; Cl2's p orbital along the axis of Vzz holds 1.82 electrons, and the two across it 1.94 each on average. These counts move charge from anions to cations, so they compare only between sites with like neighbours, and to about 0.03 electron. In our tests an imbalance of under 0.2 electron followed the gradient poorly.", "Where the asymmetry is near 1, Vzz's sign and axis say little."]}, "run_times": {"this_property": ["r²SCAN+rVV10 single point with electric field gradients (15 atoms, 80 k-points): 9 s on 16 vCPUs (Intel Xeon).", "r²SCAN+rVV10 single point (15 atoms, 80 k-points): 13 s on 16 vCPUs (Intel Xeon).", "Together these used 5.9 vCPU-minutes."]}}